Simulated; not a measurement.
{"material": "amorphous Fe₆₉Ga₁₉P₁₂", "nominal_atomic_percent": {"Fe": 69.0, "Ga": 19.0, "P": 12.0}, "how_its_cells_were_made": "The learned potential PET-OMat-S 1.0 cooled 4 melts of about 100 atoms (starting temperature 1500 to 1600 K) at 17 to 18 K/ps, with its pressure corrected to DFT's, to 45% of their starting temperature, and then to 300 K in a few ps. VASP, in r²SCAN at one k-point, with collinear spin from a ferromagnetic start, then relaxed each glass's atoms and volume at 0 K. So fast a quench leaves more disorder than a real glass has, and the composition may really crystallise or unmix.", "cell": "Number 2 of 4. One cell's values scatter about the glass's.", "atoms_in_the_cell": {"Fe": 71, "Ga": 20, "P": 12}, "structure": {"method": "A learned potential's quench, relaxed in r²SCAN by VASP.", "cubic_cell_side_angstrom": 10.87, "positions_angstrom": {"Fe": [[9.92, 3.41, 8.56], [6.18, 3.27, 0.3], [1.71, 3.79, 9.37], [7.88, 2.89, 7.22], [7.46, 8.7, 3.99], [8.26, 7.96, 10.55], [6.71, 9.27, 1.42], [4.0, 9.78, 0.54], [2.67, 5.54, 1.1], [1.87, 3.21, 1.49], [2.48, 9.44, 2.75], [3.24, 10.68, 4.74], [1.8, 8.14, 8.17], [4.29, 0.76, 6.85], [0.58, 5.8, 7.64], [4.66, 0.99, 9.76], [3.9, 3.85, 6.95], [5.79, 9.68, 9.8], [4.44, 3.37, 2.32], [10.46, 8.61, 3.64], [6.24, 8.0, 6.22], [2.97, 2.05, 8.35], [3.49, 7.44, 10.18], [4.94, 8.09, 4.06], [1.08, 3.59, 7.01], [2.52, 7.02, 3.75], [10.33, 9.66, 6.3], [9.4, 10.36, 2.06], [9.11, 5.23, 6.99], [0.65, 0.24, 4.39], [8.62, 7.58, 5.98], [9.34, 1.83, 3.62], [3.47, 10.0, 8.69], [9.13, 6.37, 3.77], [1.59, 8.93, 5.02], [5.52, 2.88, 8.59], [5.05, 5.36, 0.89], [3.78, 8.84, 6.32], [3.85, 1.22, 1.21], [0.63, 3.07, 4.05], [5.97, 3.87, 4.59], [7.11, 4.57, 2.54], [10.03, 0.91, 10.47], [4.47, 6.2, 5.76], [7.73, 1.95, 9.65], [0.37, 7.65, 10.25], [7.52, 1.63, 5.15], [7.89, 10.12, 6.06], [9.02, 3.7, 0.02], [3.07, 5.9, 7.84], [7.66, 9.06, 8.18], [4.93, 1.62, 4.23], [7.99, 10.46, 10.21], [0.82, 9.96, 1.06], [6.67, 6.99, 2.23], [6.25, 4.89, 6.85], [6.65, 0.79, 7.71], [7.52, 4.34, 9.05], [4.87, 7.6, 8.21], [5.68, 10.33, 5.21], [0.1, 7.11, 5.59], [0.38, 5.01, 0.41], [2.0, 0.97, 10.55], [8.36, 1.8, 1.35], [7.22, 0.21, 3.2], [4.69, 5.63, 3.29], [8.43, 4.08, 4.78], [0.56, 5.5, 3.14], [2.2, 4.92, 5.32], [9.53, 6.24, 1.33], [0.4, 10.05, 8.94]], "Ga": [[1.84, 10.56, 6.87], [0.62, 1.53, 8.36], [9.58, 5.81, 9.58], [10.01, 7.94, 8.05], [6.25, 0.69, 0.68], [4.06, 7.58, 1.78], [6.82, 6.19, 4.65], [2.54, 1.48, 3.15], [0.22, 1.34, 1.98], [5.02, 5.24, 9.19], [9.09, 0.46, 8.01], [9.99, 2.27, 6.0], [3.75, 3.26, 10.63], [0.95, 7.53, 1.77], [5.84, 7.52, 10.69], [9.64, 3.95, 2.41], [2.49, 2.1, 5.66], [4.88, 10.33, 2.83], [7.42, 5.53, 0.3], [7.38, 6.7, 8.19]], "P": [[0.28, 2.82, 10.74], [2.11, 9.26, 10.31], [2.63, 4.52, 3.17], [6.59, 2.4, 2.84], [9.26, 10.59, 4.4], [8.69, 8.15, 2.09], [5.52, 9.76, 7.53], [2.31, 7.06, 6.11], [9.91, 9.46, 10.76], [1.86, 6.0, 9.75], [10.62, 4.87, 5.31], [5.71, 2.47, 6.34]]}}, "density": {"method": "The volume that VASP's r²SCAN gave after the learned potential's quench.", "known_error": "Against 31 measured amorphous metals it was 3% high on average, and its root-mean-square error in a change was 9%.", "g_per_cm3": 7.41}}